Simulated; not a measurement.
{"formula": "Cu2CdSnSe4", "space_group": "I-42m", "property": "the band gap in the modified Becke–Johnson potential, a semilocal stand-in for a hybrid", "method": {"name": "the mBJ potential, starting from the crystal as relaxed in r²SCAN", "program": "VASP 6.6.1", "run_in": "mBJ", "in_general": "Tran and Blaha's potential (2009) is made for gaps. It is self-consistent on the ground state's structure and magnetic order, without spin–orbit coupling. In our tests against measured gaps, it erred by 0.2 eV without bias for 29 common s–p semiconductors, where r²SCAN was 0.55 too low. mBJ averaged 0.7 too low for wide-gap insulators, 0.4 for empty d shells and 1.3 for copper(I). Open d shells can be far off. VASP gives the potential and its levels, and our own scripts find the band edges.", "caveats": ["The authors of mBJ fitted its two parameters to the measured band gaps of 23 solids, and this crystal may have been among them."]}, "values": {"band_gap_in_mBJ_in_eV": 0.26, "excess_of_the_least_direct_gap_over_the_band_gap_in_mBJ_in_eV": 0}, "structure": {"cell": {"a": 5.853, "c": 11.467}, "sites": [["Cu", "4d", 0, 0.5, 0.25], ["Cd", "2a", 0, 0, 0], ["Sn", "2b", 0, 0, 0.5], ["Se", "8i", 0.2441, 0.2441, 0.3595]], "relaxed_in": "r²SCAN", "starting_structure": "a measured one from the Crystallography Open Database"}, "notes_on_the_results": {"notes": ["Band gap in mBJ, by VASP, on the structure that r²SCAN gave: 0.26 eV, direct, at Γ.", "The potential's strength c, which follows from the cell's mean of |∇ρ|/ρ, is 1.26. Becke and Johnson's own potential has c = 1.", "Band gap in r²SCAN itself, by our DFT code in the ground state: none, or under 0.05 eV, as the valence and conduction bands touch or nearly do. The valence bands' top is at a point near k = (0.02, 0, 0.01), and the conduction bands' bottom at Γ. The bands cross or nearly do, for instance at Γ. Here k is in the reciprocal axes of the conventional cell."]}, "run_times": {"this_calculation": ["VASP, mBJ ground state and band-edge search (8 atoms, 147 k-points): 1.8 min on 16 vCPUs (AMD EPYC)."]}}